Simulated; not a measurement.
{"formula": "NaSn3SbTe5", "space_group": "R3m", "property": "electric field gradients and quadrupole couplings", "method": {"name": "r²SCAN+rVV10", "program": "dft", "known_error": "These runs use's own PAW data, which differ from the ground state's."}, "notes": ["The gradients are for atoms at rest. Vzz is the tensor's principal value of largest size. A coupling is the size of eQVzz/h, for the isotope's tabulated quadrupole moment Q (Stone, IAEA, INDC(NDS)-0833, 2021). A site's number counts its element's sites in the structure's order.", "Spin–orbit coupling is left out, which can move the gradients at and beside Sn, Sb and Te. In our tests it moved some heavy elements' by next to nothing, and Bi's in Bi₂Se₃ by over half.", "The remaining notes are on the crystal's structure and ground state.", "Without spin–orbit coupling, a narrow gap in r²SCAN+rVV10 of a compound of Sb, Te, Hg or Tl can be too wide as well as too narrow.", "With spin–orbit coupling a gap in r²SCAN+rVV10 is usually too narrow, so it needn't be nearer the real one than the gap without."], "caution": "Some of these results are doubtful; see the notes after them.", "structure": {"cell": {"a": 4.427, "c": 56.178}, "sites": [["Na", "3a", 0, 0, 0], ["Sn", "3a", 0, 0, 0.1985], ["Sn", "3a", 0, 0, 0.3974], ["Sn", "3a", 0, 0, 0.7977], ["Sb", "3a", 0, 0, 0.5999], ["Te", "3a", 0, 0, 0.1017], ["Te", "3a", 0, 0, 0.2977], ["Te", "3a", 0, 0, 0.5021], ["Te", "3a", 0, 0, 0.7014], ["Te", "3a", 0, 0, 0.9022]], "relaxed_in": "r²SCAN+rVV10", "starting_structure": "a calculated one, made by putting other elements into a structure from the Materials Project or the Crystallography Open Database and relaxing it with the learned potential PET-OMat"}, "values": {"sites": {"Na": {"Vzz_1e21_V_per_m2": -0.101, "asymmetry": 0.0, "isotope": "23Na", "quadrupole_coupling_size_MHz": 0.254, "highest_NQR_line_MHz": 0.127}, "Sn1": {"Vzz_1e21_V_per_m2": -1.38, "asymmetry": 0.0}, "Sn2": {"Vzz_1e21_V_per_m2": -1.66, "asymmetry": 0.0}, "Sn3": {"Vzz_1e21_V_per_m2": -1.65, "asymmetry": 0.0}, "Sb": {"Vzz_1e21_V_per_m2": 0.091, "asymmetry": 0.0, "Vzz_axis": "along c", "isotope": "121Sb", "quadrupole_coupling_size_MHz": 1.19, "highest_NQR_line_MHz": 0.357}, "Te1": {"Vzz_1e21_V_per_m2": -0.76, "asymmetry": 0.0}, "Te2": {"Vzz_1e21_V_per_m2": -3.15, "asymmetry": 0.0}, "Te3": {"Vzz_1e21_V_per_m2": 0.29, "asymmetry": 0.0}, "Te4": {"Vzz_1e21_V_per_m2": -3.66, "asymmetry": 0.0}, "Te5": {"Vzz_1e21_V_per_m2": 1.1, "asymmetry": 0.0}}}, "ground_state": {"method": "r²SCAN+rVV10", "program": "dft", "energy_above_hull_meV_per_atom": 2, "magnetic_order": "none"}, "notes_on_the_results": {"notes": ["At Sb, a coarser mesh of k-points changes the gradient by 14%.", "By Löwdin's projections in the DFT code, Sb's p orbital along the axis of Vzz holds 0.89 electrons, and the two across it 0.90 each on average. These counts move charge from anions to cations, so they compare only between sites with like neighbours, and to about 0.03 electron. In our tests an imbalance of under 0.2 electron followed the gradient poorly."]}, "run_times": {"this_property": ["r²SCAN+rVV10 single point with electric field gradients (10 atoms, 1,568 k-points): 2.7 min on 4 vCPUs (Intel Xeon).", "r²SCAN+rVV10 single point with electric field gradients on a coarser k-mesh as a check (10 atoms, 675 k-points): 1.7 min on 4 vCPUs (Intel Xeon).", "r²SCAN+rVV10 single point (10 atoms, 169 k-points): 1.7 min on 4 vCPUs (Intel Xeon).", "Together these used 24 vCPU-minutes."]}}